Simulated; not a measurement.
{"formula": "BaYPdSe3", "space_group": "Pnma", "property": "relaxed structure and formation energy", "method": {"name": "r²SCAN+rVV10", "program": "dft"}, "notes": ["A learned potential took the relaxation's first steps, and DFT finished it. No distortion of lower symmetry was looked for, except any that an order of spins or orbitals brings, so the crystal may be unstable against one.", "The hull is built from a list of measured and predicted phases of these elements, in the same method. Most of those were relaxed by a learned potential and then loosely by DFT, which in a few left the potential's cell as it was.", "In our tests the cohesive energies of 22 transition metals missed by 0.4 eV per atom on average, and a compound carries its elements' errors in proportion.", "The states at the Fermi level are averaged over about 0.1 eV.", "A label such as Se1 counts that element's sites, in the structure's order.", "Our list of phases has no other structure of this formula, so none was compared."], "values": {"formation_energy_eV_per_atom": -1.776, "energy_above_hull_meV_per_atom": 48, "cohesive_energy_eV_per_atom": 4.96, "band_gap_eV": 0.0, "states_at_fermi_level_per_eV_per_atom": 0.2, "unenhanced_sommerfeld_coefficient_mJ_per_K2_per_mol_of_atoms": 0.47, "density_g_per_cm3": 5.91, "volume_Å3_per_atom": 26.69, "magnetic_order": "none", "dimensions_of_bonding": 3, "is_polar": false, "nearest_neighbours_Å": {"Pd–Se": 2.48, "Y–Se": 2.83, "Ba–Se": 3.23}, "neighbours": {"Ba": "7 Se at 3.23 to 3.52 Å and 1 Pd at 3.43 Å", "Y": "6 Se at 2.83 to 2.90 Å [YSe₆ octahedron, angles 85 to 98°]", "Pd": "4 Se (2 at 2.48, 1 at 2.60 and 1 at 2.90 Å) and 2 Pd at 2.76 Å [PdSe₄, with angles of 97, 106, 114 and 116°]", "Se1": "3 Y (1 at 2.83 and 2 at 2.90 Å) and 2 Ba at 3.23 Å", "Se2": "2 Y at 2.86 Å, 1 Pd at 2.90 Å and 3 Ba (2 at 3.33 and 1 at 3.52 Å)", "Se3": "3 Pd (2 at 2.48 and 1 at 2.60 Å), 1 Y at 2.85 Å and 2 Ba at 3.34 Å"}, "shortest_distances_of_other_pairs_Å": {"Y–Pd": 3.45}, "lowest_mixture_of_other_formulas": [{"formula": "BaY2Se4", "space_group": "Pnma", "share_of_atoms": 0.583, "formation_energy_eV_per_atom": -2.323, "structure_is_from": "the Materials Project"}, {"formula": "Pd7Se4", "space_group": "P2_12_12", "share_of_atoms": 0.204, "formation_energy_eV_per_atom": -0.303, "structure_is_from": "the Materials Project"}, {"formula": "BaSe", "space_group": "Fm-3m", "share_of_atoms": 0.167, "formation_energy_eV_per_atom": -2.395, "structure_is_from": "the Materials Project"}, {"formula": "Pd4Se", "space_group": "P-42_1c", "share_of_atoms": 0.046, "formation_energy_eV_per_atom": -0.178, "structure_is_from": "the Materials Project"}], "energy_above_that_mixture_meV_per_atom": 48}, "structure": {"cell": {"a": 14.128, "b": 4.212, "c": 10.764}, "sites": [["Ba", "4c", 0.2298, 0.25, 0.0435], ["Y", "4c", 0.0247, 0.25, 0.3325], ["Pd", "4c", 0.0067, 0.25, 0.9175], ["Se", "4c", 0.0989, 0.25, 0.5768], ["Se", "4c", 0.3508, 0.25, 0.7581], ["Se", "4c", 0.4052, 0.25, 0.3809]], "relaxed_in": "r²SCAN+rVV10", "before_relaxation": {"source": "a calculated one from the Open Quantum Materials Database", "space_group": "Pnma", "cell": {"a": 14.268, "b": 4.235, "c": 10.859}, "sites": [["Ba", "4c", 0.2293, 0.25, 0.0429], ["Y", "4c", 0.0245, 0.25, 0.3322], ["Pd", "4c", 0.0009, 0.25, 0.9117], ["Se", "4c", 0.0988, 0.25, 0.5763], ["Se", "4c", 0.3509, 0.25, 0.7586], ["Se", "4c", 0.4069, 0.25, 0.3827]]}}, "notes_on_the_results": {"notes": ["Through its 7 Se, Ba shares faces with 2 Ba, edges with 4 Y and 3 Pd, and corners with 4 Ba, 6 Y and 3 Pd. Through its 6 Se, Y shares edges with 4 Ba, 4 Y and 2 Pd, and corners with 6 Ba and 1 Pd. Through its 4 Se, Pd shares edges with 3 Ba, 2 Y and 2 Pd, and corners with 3 Ba, 1 Y and 2 Pd (Pd–Se–Pd 116°).", "The formation energy is relative to bcc Ba, hcp Y (ferromagnetic in r²SCAN+rVV10, unlike the real metal; the moments lower that metal by about 40 meV per Y atom), fcc Pd (ferromagnetic in r²SCAN+rVV10, unlike the real metal; the moments lower that metal by about 10 meV per Pd atom) and trigonal Se.", "No lower state came from starting with parallel or opposed spins."], "on_the_method": {"known_error": "On compounds with a large volume per atom in our tests, it missed measured formation enthalpies by 0.06 eV per atom and volumes by 1.7% on average. Its competing phases and elements may have used any of our builds. Put on one zero, their energies agreed within 0.13 meV per atom in nine of ten, but about one magnetic run in fifty ended in another state."}}, "run_times": {"relaxation_and_ground_state": ["The learned potential PET-MAD, first guess at the structure, which DFT may not use (24 atoms): 15 s on 4 vCPUs (AMD EPYC).", "r²SCAN+rVV10 single point, 11 runs: from 16 s (24 atoms, 60 k-points, light settings) to 1.7 min (48 atoms, 36 k-points, spin-polarised, light settings) on 16 vCPUs, summing to 7.7 min.", "r²SCAN+rVV10 relaxation (24 atoms, 72 k-points, 7 steps): 47 s on 16 vCPUs (AMD EPYC).", "r²SCAN+rVV10 single point with band energies (24 atoms, 84 k-points, bands at 99 k-points): 86 s on 16 vCPUs (Intel Xeon).", "Together these used 2.7 vCPU-hours."]}}